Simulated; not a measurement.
{"formula": "RbInPu2Br8", "space_group": "P2/m", "property": "effective masses", "method": {"name": "r²SCAN+rVV10 without spin–orbit coupling or phonons, as the bare bands' conductivity masses, averaged over each edge's carriers at 300 K", "program": "The DFT code and BoltzTraP2 26.3.1"}, "notes": ["A carrier's mass is the harmonic mean over directions.", "The distance to the next band is the least at one k-point, among the states within 0.1 eV of the edge.", "The moments are held in their order, which a real crystal may have lost at 300 K. Another order, even of nearly the same energy, can halve or double a heavy mass.", "Values are capped at 50 mₑ. A heavier mass is only rough, and the interpolation's noise can make it far too light.", "In reality an actinide's 5f bands are much changed by spin–orbit coupling and by correlation, which are left out, so the figures for any edge that is made of them are only a rough guide.", "The remaining notes are on the crystal's structure and ground state.", "A partly filled 5f shell has several states in r²SCAN, and a calculation can end in one that is up to 0.1 eV per atom above the lowest, with another gap and another ranking of the magnetic orders.", "r²SCAN puts the filled 5f levels of plutonium too high and the empty ones too low, so the real gap may be much wider than r²SCAN's, as it was by 1.5 to 2 eV in our tests of three dioxides.", "With spin–orbit coupling a gap in r²SCAN+rVV10 is usually too narrow, so it needn't be nearer the real one than the gap without.", "r²SCAN+rVV10 can choose the wrong magnetic order, or give one to a crystal that really has none."], "caution": "Some of these results are doubtful; see the notes after them.", "structure": {"cell": {"a": 6.512, "b": 8.876, "c": 7.89, "beta": 89.73}, "sites": [["Rb", "1a", 0, 0, 0], ["In", "1b", 0, 0.5, 0], ["Pu", "2l", 0.5, 0.2524, 0.5], ["Br", "2m", 0.2519, 0, 0.6216], ["Br", "2n", 0.2479, 0.5, 0.628], ["Br", "4o", 0.2832, 0.2596, 0.193]], "relaxed_in": "r²SCAN+rVV10", "starting_structure": "a calculated one from the Alexandria database"}, "values": {"electron_mass_mₑ": "over 50", "electron_masses_by_direction_mₑ": {"at 2° from [10−1]": "over 50", "along b": "over 50", "at 13° from [101]": "over 50"}, "electron_density_of_states_mass_mₑ": 17, "effective_density_of_conduction_states_at_300_K_per_cm3": 1.8e+21, "distance_to_the_next_conduction_band_of_its_spin_eV": 0.0, "hole_mass_mₑ": "over 50", "hole_masses_by_direction_mₑ": {"at 22° from [101]": "over 50", "at 11° from [10−1]": "over 50", "along b": "over 50"}, "hole_density_of_states_mass_mₑ": 27, "effective_density_of_valence_states_at_300_K_per_cm3": 3.6e+21, "distance_to_the_next_valence_band_of_its_spin_eV": 0.0}, "ground_state": {"method": "r²SCAN+rVV10", "program": "dft", "energy_above_hull_meV_per_atom": 85, "magnetic_order": "antiferromagnetic"}, "notes_on_the_results": {"notes": ["Electrons: 61 mₑ at 2° from [10−1], 67 along b and 420 at 13° from [101], with a harmonic mean of 89. Their density-of-states mass, with all bands and valleys, is 17.4 mₑ. At the edge's own wavevector, the next band of its spin lies 0.02 eV higher. Among the states within 0.1 eV of the edge, that vertical distance falls to zero.", "Holes: 530 mₑ at 22° from [101], 780 at 11° from [10−1] and 1700 along b, with a harmonic mean of 790. Their density-of-states mass, with all bands and valleys, is 27.3 mₑ. At the edge's own wavevector, the next band of its spin lies 0.01 eV lower. Among the states within 0.1 eV of the edge, that vertical distance falls to zero.", "HSE06 puts a band edge in another valley, so the masses may differ from these.", "The gap of these bands, 1.06 eV, is well under HSE06's, 2.58, so their edges may be other states than the real ones, or have other shapes.", "The magnetic cell is twice as large as the crystal's primitive cell. That folds the bands, so the next band can be the same one, brought from another wavevector.", "The remaining notes are on the crystal's structure and ground state.", "The ground state's moments on plutonium are the spins alone, without the orbital moments that spin–orbit coupling brings. The real moments on plutonium, and their order, may be quite different, or they may vanish."], "on_the_method": {"known_error": "We have no test on magnets or on bands as narrow as its electrons' and holes', whose masses depend strongly on the functional, and whose real carriers often hop as small polarons."}}, "run_times": {"this_property": ["r²SCAN+rVV10 single point with band energies, 5 runs (24 atoms, 48 k-points, spin-polarised): from 1.8 min (bands at 1 k-point) to 11 min (bands at 320 k-points) on 16 vCPUs (Intel Xeon), summing to 31 min.", "BoltzTraP2, band interpolation and Boltzmann transport (24 atoms, 24 bands, 85 irreducible k-points): 8 s on 4 vCPUs (Intel Xeon).", "Together these used 8.2 vCPU-hours."]}}